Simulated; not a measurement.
{"formula": "GeI2", "space_group": "P-3m1", "property": "the gap in a hybrid whose exact exchange follows the crystal's screening at every distance", "method": {"name": "a range-separated dielectric-dependent hybrid, starting from the crystal as relaxed in r²SCAN+rVV10", "program": "dft", "run_in": "DD-RSH-CAM with spin–orbit coupling", "in_general": "DD-RSH-CAM (Chen et al., 2018, Phys. Rev. Materials 2, 073803) has full exact exchange at short range, and at long range a share 1/ε∞, by r²SCAN. Elements beyond Ni bring spin–orbit coupling, except beside some lanthanides. Zero-point motion is omitted. On 37 semiconductors without O or Cu, at measured cells, its mean error was 0.16 eV, and plain HSE06's 0.22. Many oxides' gaps are 0.5 to 1 eV too wide. The DFT code gives the permittivity, the screening and the levels. Our own scripts fit the range, and find the band edges, taking levels between the k-mesh's points from a like hybrid of shorter range."}, "caution": "Some of these results are doubtful; see the notes after them.", "values": {"band_gap_by_DD-RSH-CAM_in_eV": 2.69, "excess_of_the_least_direct_gap_over_the_band_gap_by_DD-RSH-CAM_in_eV": 0, "electronic_permittivity_by_r²SCAN": 7.36, "inverse_range_of_the_screening_in_Å⁻¹": 1.15}, "structure": {"cell": {"a": 4.223, "c": 6.895}, "sites": [["Ge", "1a", 0, 0, 0], ["I", "2d", "1/3", "2/3", 0.2534]], "relaxed_in": "r²SCAN+rVV10", "starting_structure": "a calculated one from the Materials Cloud three-dimensional crystals database, as copied in the data set Massive Atomic Diversity"}, "notes_on_the_results": {"notes": ["The DFT code calculated the crystal as relaxed in r²SCAN+rVV10, with no atom moved, and made its orbitals self-consistent in the dielectric-dependent hybrid DD-RSH-CAM. Here its share of exact exchange falls from 100% at short range to 13.6% at long range, and the rest is PBE's. The share is half way down when two electrons are 0.41 Å apart.", "The share at long range is the inverse of the electronic permittivity, which by perturbation theory in r²SCAN is 7.36, the mean of the principal values 5.31, 8.38 and 8.38. One share is a rough description of screening that differs so much by direction.", "The inverse range, μ = 1.15 Å⁻¹, is fitted to the screening, as calculated at 450 wavevectors in the random-phase approximation on r²SCAN's bands.", "Band gap in DD-RSH-CAM, with spin–orbit coupling: 2.69 eV, direct, at A. Without the coupling the band gap is 2.83 eV, and indirect."]}, "run_times": {"this_calculation": ["r²SCAN DFPT permittivity and Born charges with their ground state (3 atoms, 196 k-points, further k-points of its own for the field's response): 13 s on 4 vCPUs (AMD EPYC).", "RPA@r²SCAN dielectric matrix at one q-point with its ground state (3 atoms, 9 k-points, 956 empty bands, 150 eV screening cutoff): 5 s on 16 vCPUs (AMD EPYC).", "DD-RSH-CAM single point (3 atoms, 144 k-points): 10 s on 16 vCPUs (AMD EPYC).", "DD-RSH-CAM's screened stand-in single point with band energies (3 atoms, 144 k-points, bands at 3 k-points): 18 s on 16 vCPUs (AMD EPYC).", "r²SCAN+SOC single point with band energies (3 atoms, 75 k-points, with a search for the band edges over many further k-points): 5 s on 4 vCPUs (AMD EPYC).", "DD-RSH-CAM+SOC single point (3 atoms, 144 k-points): 49 s on 16 vCPUs (AMD EPYC).", "DD-RSH-CAM's screened stand-in+SOC single point with band energies (3 atoms, 144 k-points, bands at 2 k-points): 79 s on 16 vCPUs (AMD EPYC).", "Together these used 44 vCPU-minutes."]}}